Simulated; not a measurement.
{"formula": "V3Fe4Zn", "space_group": "R-3m", "property": "orbital make-up of the electronic states", "method": {"name": "r²SCAN, with Löwdin's projections of the states", "program": "our DFT code", "known_error": "In our tests on 61 crystals, our DFT code and VASP agreed within 0.05 eV on a centre and 1 point on a share nine times in ten, but another choice of orbitals often changes a share by 10 to 60% of itself, and typically moves a centre by 0.1 eV, or by 0.3 for an early metal's d and 0.7 for a metal's p."}, "notes": ["Our DFT code projects the states on free atoms' orbitals, made orthogonal by Löwdin's method, and our own script averages over energy, so counts and shares are approximate.", "A shell's centre is the mean energy of the middle 80% of its filled states, over all its element's atoms, and its marks are the means around their 10% and 90% points. Its count includes its share of the bonds, so a formally empty shell has one too.", "In our tests against measurement (in arXiv:1505.05245 and arXiv:2007.11150), r²SCAN put the d states of Zn and Cd 1.6 to 3.2 eV too high.", "Energies are from the Fermi level, and states are counted down to −12 eV, or −17 for V 3d and Zn 3d. A shell may have gaps between its marks, so its centre is a mean and needn't be a level. Weight in a distant band can pull a mark far out, and the centre too.", "Densities of states are of both spins, and are converged to about 5%, except beside narrow peaks and in dips. Those at the Fermi level are averaged over about 0.1 eV, so beside a steep edge they take in its tail.", "The rest of the states lies in shells that aren't named, such as most elements' outer s, or in no orbital, as between the atoms. Most metals' empty p shells aren't projected on, so their neighbours' counts and shares take in part of that weight.", "The remaining notes are on the crystal's structure and ground state.", "r²SCAN puts the magnetic metals Cr, Fe and Co too low in energy beside many of their compounds, so one that has been made can seem unstable, most of all where that element is among its competing phases.", "r²SCAN can give a metal moments that are too large, or that the real one lacks, and can choose the wrong order."], "structure": {"cell": {"a": 4.138, "c": 20.405}, "sites": [["V", "3a", 0, 0, 0], ["V", "6c", 0, 0, 0.2459], ["Fe", "6c", 0, 0, 0.1208], ["Fe", "6c", 0, 0, 0.3728], ["Zn", "3b", 0, 0, 0.5]], "relaxed_in": "r²SCAN", "starting_structure": "a calculated one from the Alexandria database"}, "values": {"filled_shells": {"V 3d": {"electrons_per_atom": 4.0, "centre_eV": -2.39, "lower_mark_eV": -4.3, "upper_mark_eV": -0.8}, "Fe 3d": {"electrons_per_atom": 6.7, "centre_eV": -2.97, "lower_mark_eV": -4.5, "upper_mark_eV": -1.0}, "Zn 3d": {"electrons_per_atom": 9.9, "centre_eV": -7.43, "lower_mark_eV": -7.5, "upper_mark_eV": -7.0}}, "states_at_the_fermi_level_per_eV_per_atom": 0.79, "mean_states_per_eV_per_atom_in_ranges_from_the_fermi_level": {"−1.5 to 0 eV": 0.74, "−0.3 to 0 eV": 0.72, "0 to 0.3 eV": 0.84, "0 to 1.5 eV": 1.2}, "shares_at_the_fermi_level_percent": {"Fe 3d": 60, "V 3d": 27, "the rest": 13}, "states_at_the_fermi_level_per_eV_per_atom_of_its_element": {"V 3d": 0.56, "Fe 3d": 0.95, "Zn 3d": 0.022}}, "ground_state": {"method": "r²SCAN", "program": "our DFT code", "energy_above_hull_meV_per_atom": 85, "magnetic_order": "ferrimagnetic"}, "notes_on_the_results": {"notes": ["Within 1.5 eV of the Fermi level the density of states, per eV and atom and averaged over about 0.1 eV, is highest (1.97) at the upper end of that range. Within 1.5 eV of the Fermi level it is lowest (0.42) at −0.45 eV."]}, "run_times": {"this_property": ["Our DFT code, r²SCAN single point with density of states (8 atoms, 10×10×10 k-mesh, 19×19×19 k-mesh for the density of states, spin-polarised): 66 s on 16 vCPUs (AMD EPYC)."]}}